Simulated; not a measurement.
{"formula": "RbLaSnSe3", "space_group": "P2_1/m", "property": "relaxed structure and formation energy", "method": {"name": "r²SCAN+rVV10", "program": "dft"}, "notes": ["A learned potential took the relaxation's first steps, and DFT finished it. No distortion of lower symmetry was looked for, except any that an order of spins or orbitals brings, so the crystal may be unstable against one.", "The values with spin–orbit coupling rest on a further run, with no atom moved. All the others leave it out.", "The hull is built from a list of measured and predicted phases of these elements, in the same method. Most of those were relaxed by a learned potential and then loosely by DFT, which in a few left the potential's cell as it was.", "A label such as Se1 counts that element's sites, in the structure's order.", "Our list of phases has no other structure of this formula, so none was compared.", "The gap in r²SCAN+rVV10 is typically 20 to 30% too narrow, by our tests."], "structure": {"cell": {"a": 8.826, "b": 4.296, "c": 11.507, "beta": 105.86}, "sites": [["Rb", "2e", 0.2413, 0.25, 0.2764], ["La", "2e", 0.6525, 0.25, 0.1515], ["Sn", "2e", 0.1368, 0.25, 0.56], ["Se", "2e", 0.0939, 0.25, 0.7783], ["Se", "2e", 0.5902, 0.25, 0.8856], ["Se", "2e", 0.6571, 0.25, 0.4182]], "relaxed_in": "r²SCAN+rVV10", "before_relaxation": {"source": "a calculated one from the Alexandria database", "space_group": "P2_1/m", "cell": {"a": 8.969, "b": 4.349, "c": 11.832, "beta": 106.43}, "sites": [["Rb", "2e", 0.2369, 0.25, 0.2685], ["La", "2e", 0.6504, 0.25, 0.1499], ["Sn", "2e", 0.1397, 0.25, 0.5648], ["Se", "2e", 0.0991, 0.25, 0.7805], ["Se", "2e", 0.5883, 0.25, 0.889], ["Se", "2e", 0.6559, 0.25, 0.4098]]}}, "values": {"formation_energy_eV_per_atom": -1.502, "energy_above_hull_meV_per_atom": 49, "cohesive_energy_eV_per_atom": 4.27, "band_gap_eV": 1.22, "gap_is_direct": false, "least_direct_gap_eV": 1.26, "density_g_per_cm3": 4.59, "volume_Å3_per_atom": 34.97, "magnetic_order": "none", "formation_energy_with_spin_orbit_eV_per_atom": -1.5, "band_gap_with_spin_orbit_eV": 1.19, "least_direct_gap_with_spin_orbit_eV": 1.23, "dimensions_of_bonding": 3, "is_polar": false, "nearest_neighbours_Å": {"Sn–Se": 2.64, "La–Se": 2.96, "Rb–Se": 3.44}, "neighbours": {"Rb": "7 Se at 3.44 to 4.01 Å and 1 Sn at 3.63 Å", "La": "6 Se at 2.96 to 3.06 Å [LaSe₆ octahedron, angles 86 to 101°]", "Sn": "3 Se (1 at 2.64 and 2 at 2.78 Å) and 2 Sn at 3.25 Å [SnSe₃, with angles of 100 and 101°]", "Se1": "1 Sn at 2.64 Å, 2 La at 3.05 Å and 2 Rb at 3.57 Å", "Se2": "3 La (1 at 2.96 and 2 at 2.98 Å) and 2 Rb at 3.44 Å", "Se3": "2 Sn at 2.78 Å, 1 La at 3.06 Å and 3 Rb (1 at 3.59 and 2 at 4.01 Å)"}, "shortest_distances_of_other_pairs_Å": {"La–Sn": 3.96}, "lowest_mixture_of_other_formulas": [{"formula": "RbLaSe2", "space_group": "R-3m", "share_of_atoms": 0.667, "formation_energy_eV_per_atom": -2.088, "structure_is_from": "the Materials Project"}, {"formula": "SnSe", "space_group": "Pnma", "share_of_atoms": 0.333, "formation_energy_eV_per_atom": -0.478, "structure_is_from": "the Materials Project"}], "energy_above_that_mixture_meV_per_atom": 49}, "notes_on_the_results": {"notes": ["Through its 6 Se, La shares edges with 4 La and 2 Sn. Through its 3 Se, Sn shares edges with 2 La, and corners with 2 Sn (Sn–Se–Sn 101°). That count leaves out Rb.", "The formation energy is relative to bcc Rb, double hcp La, grey Sn and trigonal Se.", "No moments survive from a start with parallel spins.", "The band gap is indirect, from a point near k = (0.47, 0.11, −0.51) to Γ. The least direct gap lies at Γ. Here k is in the reciprocal axes of the conventional cell."], "on_the_method": {"known_error": "On compounds with a large volume per atom in our tests, it missed measured formation enthalpies by 0.06 eV per atom and volumes by 1.7% on average. Its competing phases and elements may have used any of our builds. Put on one zero, their energies agreed within 0.13 meV per atom in nine of ten, but about one magnetic run in fifty ended in another state."}}, "run_times": {"relaxation_and_ground_state": ["The learned potential PET-MAD, first guess at the structure, which DFT may not use (12 atoms): 19 s on 4 vCPUs (Intel Xeon).", "r²SCAN+rVV10 single point, 2 runs (12 atoms): 11 s (18 k-points) and 17 s (24 k-points, spin-polarised) on 4 vCPUs.", "r²SCAN+rVV10 single point (12 atoms, 100 k-points): 11 s on 16 vCPUs (Intel Xeon).", "r²SCAN+rVV10 relaxation (12 atoms, 24 k-points, 9 steps): 19 s on 16 vCPUs (Intel Xeon).", "r²SCAN+rVV10 single point with band energies (12 atoms, 24 k-points, bands at 73 k-points): 15 s on 16 vCPUs (Intel Xeon).", "r²SCAN+rVV10 single point with band energies, 2 runs (12 atoms, 24 k-points): 21 s (bands at 15 k-points) and 28 s (bands at 20 k-points) on 4 vCPUs (Intel Xeon).", "r²SCAN+rVV10+SOC single point with band energies (12 atoms, 18 k-points, bands at 14 k-points): 22 s on 16 vCPUs (Intel Xeon).", "Together these used 24 vCPU-minutes."]}}